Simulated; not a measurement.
{"formula": "C6H8N12Zn", "space_group": "P-1", "property": "orbital make-up of the electronic states", "method": {"name": "r²SCAN+rVV10, with Löwdin's projections of the states", "program": "our DFT code", "known_error": "In our tests on 61 crystals, our DFT code and VASP agreed within 0.05 eV on a centre and 1 point on a share nine times in ten, but another choice of orbitals often changes a share by 10 to 60% of itself, and typically moves a centre by 0.1 eV, or by 0.3 for an early metal's d and 0.7 for a metal's p."}, "notes": ["Our DFT code projects the states on free atoms' orbitals, made orthogonal by Löwdin's method, and our own script averages over energy, so counts and shares are approximate.", "A shell's centre is the mean energy of the middle 80% of its filled states, over all its element's atoms, and its marks are the means around their 10% and 90% points. Its count includes its share of the bonds, so a formally empty shell has one too.", "In our tests against measurement (in arXiv:1505.05245 and arXiv:2007.11150), r²SCAN put the d states of Zn and Cd 1.6 to 3.2 eV too high.", "Energies are from the valence-band top, and states are counted down to −12 eV, or −17 for Zn 3d. A shell may have gaps between its marks, so its centre is a mean and needn't be a level. Weight in a distant band can pull a mark far out, and the centre too.", "The shares of the highest filled and the lowest empty state are means over any states that are degenerate with them. Those within 0.3 eV can differ, since a flatter band nearby can outweigh that state.", "The rest of the states lies in shells that aren't named, such as most elements' outer s, or in no orbital, as between the atoms. Most metals' empty p shells aren't projected on, so their neighbours' counts and shares take in part of that weight.", "The remaining notes are on the crystal's structure and ground state.", "r²SCAN makes azides too stable beside N₂. So an azide can seem stable though the real one would release energy by giving off N₂.", "The gap in r²SCAN+rVV10 is typically 20 to 30% too narrow, by our tests."], "caution": "Some of these results are doubtful; see the notes after them.", "structure": {"cell": {"a": 7.409, "b": 8.668, "c": 9.146, "alpha": 95.71, "beta": 104.56, "gamma": 101.75}, "sites": [["Zn", "2i", 0.1441, 0.1675, 0.4623], ["C", "2i", 0.141, 0.9009, 0.2171], ["C", "2i", 0.1478, 0.7345, 0.979], ["C", "2i", 0.2505, 0.1272, 0.1621], ["C", "2i", 0.3391, 0.7054, 0.9657], ["C", "2i", 0.4065, 0.2005, 0.7844], ["C", "2i", 0.4588, 0.4143, 0.6907], ["N", "2i", 0.0088, 0.4347, 0.7033], ["N", "2i", 0.0761, 0.4724, 0.3413], ["N", "2i", 0.1324, 0.9144, 0.5518], ["N", "2i", 0.1666, 0.3789, 0.3813], ["N", "2i", 0.1875, 0.056, 0.2718], ["N", "2i", 0.1748, 0.8816, 0.081], ["N", "2i", 0.2506, 0.8362, 0.5675], ["N", "2i", 0.2454, 0.0249, 0.0436], ["N", "2i", 0.3495, 0.2621, 0.6583], ["N", "2i", 0.3686, 0.7663, 0.5828], ["N", "2i", 0.4204, 0.5511, 0.1713], ["N", "2i", 0.4573, 0.6883, 0.1127], ["H", "2i", 0.0595, 0.7432, 0.8666], ["H", "2i", 0.0841, 0.8024, 0.2697], ["H", "2i", 0.0714, 0.6386, 0.0253], ["H", "2i", 0.2984, 0.2549, 0.171], ["H", "2i", 0.3129, 0.5965, 0.8853], ["H", "2i", 0.3499, 0.0827, 0.8055], ["H", "2i", 0.4183, 0.8051, 0.926], ["H", "2i", 0.4448, 0.499, 0.6124]], "relaxed_in": "r²SCAN+rVV10", "starting_structure": "a measured one from the Crystallography Open Database"}, "values": {"filled_shells": {"Zn 3d": {"electrons_per_atom": 9.9, "centre_eV": -5.32, "lower_mark_eV": -6.9, "upper_mark_eV": -3.5}, "C 2p": {"electrons_per_atom": 2.6, "centre_eV": -6.48, "lower_mark_eV": -10.7, "upper_mark_eV": -2.3}, "N 2p": {"electrons_per_atom": 3.3, "centre_eV": -4.95, "lower_mark_eV": -9.5, "upper_mark_eV": -0.6}, "H 1s": {"electrons_per_atom": 0.7, "centre_eV": -7.07, "lower_mark_eV": -10.9, "upper_mark_eV": -4.6}}, "shares_within_0.3_eV_of_the_valence_band_top_percent": {"N 2p": 95, "Zn 3d": 2, "C 2p": 1, "the rest": 2}, "shares_within_0.3_eV_of_the_conduction_band_bottom_percent": {"N 2p": 47, "C 2p": 43, "H 1s": 2, "the rest": 7}, "shares_of_the_highest_filled_state_percent": {"N 2p": 95, "Zn 3d": 3, "C 2p": 1, "the rest": 2}, "shares_of_the_lowest_empty_state_percent": {"N 2p": 47, "C 2p": 44, "H 1s": 2, "the rest": 7}}, "ground_state": {"method": "r²SCAN+rVV10", "program": "our DFT code", "energy_above_hull_meV_per_atom": 282, "magnetic_order": "none"}, "notes_on_the_results": {"notes": ["What a shell has below the lowest energy that is counted, as in the 2s bands of N, O and F, is left out, so its count can be short. That limit may run through a band here, so the marks and centres of C 2p and H 1s may depend on it."]}, "run_times": {"this_property": ["Our DFT code, r²SCAN+rVV10 single point with density of states (54 atoms, 36 k-points, 392-point k-mesh for the density of states): 2.9 min on 16 vCPUs (Intel Xeon)."]}}